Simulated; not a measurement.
{"formula": "Ti3GaN", "space_group": "Pm-3m", "property": "plasma frequency and Fermi velocity", "method": {"name": "r²SCAN", "program": "The DFT code and BoltzTraP2 26.3.1", "known_error": "In our tests on 28 metals, its plasma frequencies missed the measured ones by 13% in the median and were mostly too high, most of all in the magnets Fe and FeSn, at 1.7 and 2.6 times the measured."}, "notes": ["BoltzTraP2 interpolated the bands from 280 irreducible k-points. The sums over the Fermi surface are at 300 K, without spin–orbit coupling. The plasma frequency is Drude's, unscreened. All electrons are taken to have one mean free path λ, which isn't calculated. Correlations that make electrons heavier are left out."], "caution": "The crystal's structure or ground state is in some doubt; see the notes after the results.", "structure": {"cell": {"a": 4.092}, "sites": [["Ti", "3c", 0, 0.5, 0.5], ["Ga", "1a", 0, 0, 0], ["N", "1b", 0.5, 0.5, 0.5]], "relaxed_in": "r²SCAN", "starting_structure": "a calculated one from the Open Quantum Materials Database"}, "values": {"plasma_frequency_eV": 1.91, "rms_fermi_velocity_1e5_m_per_s": 1.59, "resistivity_times_mean_free_path_1e-16_ohm_m2": 22.5}, "ground_state": {"method": "r²SCAN", "program": "dft", "energy_above_hull_meV_per_atom": 111, "magnetic_order": "none"}, "notes_on_the_results": {"notes": ["On their own k-mesh, these sums have 0.75 states per eV and atom at the Fermi level.", "The remaining notes are on the crystal's structure and ground state.", "The crystal lies 111 meV per atom above another structure of this formula, one from OQMD in space group Cmcm."]}, "run_times": {"this_property": ["r²SCAN single point with band energies, 5 runs (5 atoms, 686 k-points): from 5 s (bands at 56 k-points) to 16 s (bands at 320 k-points) on 4 vCPUs (AMD EPYC), summing to 55 s.", "BoltzTraP2, band interpolation and Boltzmann transport, 3 runs (5 atoms, 6 bands): from 3 s (140 irreducible k-points) to 6 s (280 irreducible k-points) on 4 vCPUs (AMD EPYC), summing to 13 s.", "Together these used 4.5 vCPU-minutes."]}}